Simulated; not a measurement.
{"formula": "PdSnS4", "space_group": "C2/m", "property": "orbital make-up of the electronic states", "method": {"name": "r²SCAN+rVV10, with Löwdin's projections of the states", "program": "our DFT code", "known_error": "In our tests on 61 crystals, our DFT code and VASP agreed within 0.05 eV on a centre and 1 point on a share nine times in ten, but another choice of orbitals often changes a share by 10 to 60% of itself, and typically moves a centre by 0.1 eV, or by 0.3 for an early metal's d and 0.7 for a metal's p."}, "notes": ["Our DFT code projects the states on free atoms' orbitals, made orthogonal by Löwdin's method, and our own script averages over energy, so counts and shares are approximate.", "A shell's centre is the mean energy of the middle 80% of its filled states, over all its element's atoms, and its marks are the means around their 10% and 90% points. Its count includes its share of the bonds, so a formally empty shell has one too.", "Energies are from the valence-band top, and states are counted down to −12 eV, or −17 for Sn 5s, Sn 5p and S 3p. A shell may have gaps between its marks, so its centre is a mean and needn't be a level. Weight in a distant band can pull a mark far out, and the centre too.", "The shares of the highest filled and the lowest empty state are means over any states that are degenerate with them. Those within 0.3 eV can differ, since a flatter band nearby can outweigh that state.", "The rest of the states lies in shells that aren't named, such as most elements' outer s, or in no orbital, as between the atoms. Most metals' empty p shells aren't projected on, so their neighbours' counts and shares take in part of that weight.", "These states are calculated without spin–orbit coupling, which would split Sn 5p."], "caution": "The crystal's structure or ground state is in some doubt; see the notes after the results.", "structure": {"cell": {"a": 11.286, "b": 3.605, "c": 6.189, "beta": 100.65}, "sites": [["Pd", "2a", 0, 0, 0], ["Sn", "2d", 0, 0.5, 0.5], ["S", "4i", 0.1268, 0, 0.3572], ["S", "4i", 0.3819, 0, 0.1071]], "relaxed_in": "r²SCAN+rVV10", "starting_structure": "a calculated one from the Alexandria database"}, "values": {"filled_shells": {"Pd 4d": {"electrons_per_atom": 8.5, "centre_eV": -4.14, "lower_mark_eV": -5.6, "upper_mark_eV": -2.1}, "Sn 5s": {"electrons_per_atom": 1.2, "centre_eV": -8.02, "lower_mark_eV": -14.1, "upper_mark_eV": -4.1}, "Sn 5p": {"electrons_per_atom": 2.0, "centre_eV": null, "lower_mark_eV": null, "upper_mark_eV": -2.0}, "S 3p": {"electrons_per_atom": 4.4, "centre_eV": -2.85, "lower_mark_eV": -5.8, "upper_mark_eV": -0.8}}, "shares_within_0.3_eV_of_the_valence_band_top_percent": {"S 3p": 96, "Pd 4d": 2, "the rest": 2}, "shares_within_0.3_eV_of_the_conduction_band_bottom_percent": {"S 3p": 64, "Pd 4d": 27, "Sn 5p": 2, "Sn 5s": 1, "the rest": 7}, "shares_of_the_highest_filled_state_percent": {"S 3p": 98, "the rest": 2}, "shares_of_the_lowest_empty_state_percent": {"S 3p": 60, "Pd 4d": 29, "Sn 5p": 1, "Sn 5s": 1, "the rest": 8}}, "ground_state": {"method": "r²SCAN+rVV10", "program": "our DFT code", "energy_above_hull_meV_per_atom": 37, "magnetic_order": "none"}, "notes_on_the_results": {"notes": ["Part of Sn 5p lies far down, among the s bands, which pull its lower mark down to −13.4 eV, and can pull its centre too, which comes out at −6.50 eV, so neither is given as a value.", "The remaining notes are on the crystal's structure and ground state.", "At its size, the gap in r²SCAN+rVV10 is typically 20 to 40% too narrow, by our tests, and can be under half the real one."]}, "run_times": {"this_property": ["Our DFT code, r²SCAN+rVV10 single point with density of states (6 atoms, 405 k-points, 2,304-point k-mesh for the density of states): 18 s on 16 vCPUs (AMD EPYC)."]}}